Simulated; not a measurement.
{"formula": "MgHf4InN2", "space_group": "P-6m2", "property": "orbital make-up of the electronic states", "method": {"name": "r²SCAN, with Löwdin's projections of the states", "program": "our DFT code", "known_error": "In our tests on 61 crystals, our DFT code and VASP agreed within 0.05 eV on a centre and 1 point on a share nine times in ten, but another choice of orbitals often changes a share by 10 to 60% of itself, and typically moves a centre by 0.1 eV, or by 0.3 for an early metal's d and 0.7 for a metal's p."}, "notes": ["Our DFT code projects the states on free atoms' orbitals, made orthogonal by Löwdin's method, and our own script averages over energy, so counts and shares are approximate.", "A shell's centre is the mean energy of the middle 80% of its filled states, over all its element's atoms, and its marks are the means around their 10% and 90% points. Its count includes its share of the bonds, so a formally empty shell has one too.", "What a shell has below the lowest energy that is counted, as in the 2s bands of N, O and F, is left out, so its count can be short.", "Energies are from the Fermi level, and states are counted down to −12 eV, or −17 for In 5s. A shell may have gaps between its marks, so its centre is a mean and needn't be a level. Weight in a distant band can pull a mark far out, and the centre too.", "Densities of states are of both spins, and are converged to about 5%, except beside narrow peaks and in dips. Those at the Fermi level are averaged over about 0.1 eV, so beside a steep edge they take in its tail.", "The rest of the states lies in shells that aren't named, such as most elements' outer s, or in no orbital, as between the atoms. Most metals' empty p shells aren't projected on, so their neighbours' counts and shares take in part of that weight.", "These states are calculated without spin–orbit coupling, which would split Hf 5d and In 5p."], "values": {"filled_shells": {"Hf 5d": {"electrons_per_atom": 2.8, "centre_eV": -2.73, "lower_mark_eV": -6.5, "upper_mark_eV": -0.5}, "In 5s": {"electrons_per_atom": 1.1, "centre_eV": -5.96, "lower_mark_eV": -8.9, "upper_mark_eV": -2.6}, "In 5p": {"electrons_per_atom": 2.2, "centre_eV": -3.17, "lower_mark_eV": -7.2, "upper_mark_eV": -1.2}, "N 2p": {"electrons_per_atom": 4.0, "centre_eV": -5.87, "lower_mark_eV": -7.1, "upper_mark_eV": -4.5}}, "states_at_the_fermi_level_per_eV_per_atom": 0.43, "mean_states_per_eV_per_atom_in_ranges_from_the_fermi_level": {"−1.5 to 0 eV": 0.46, "−0.3 to 0 eV": 0.38, "0 to 0.3 eV": 0.4, "0 to 1.5 eV": 0.42}, "shares_at_the_fermi_level_percent": {"Hf 5d": 78, "In 5p": 5, "N 2p": 4, "In 5s": 1, "the rest": 13}, "states_at_the_fermi_level_per_eV_per_atom_of_its_element": {"Hf 5d": 0.67, "In 5s": 0.023, "In 5p": 0.16, "N 2p": 0.064}}, "structure": {"cell": {"a": 3.234, "c": 14.999}, "sites": [["Mg", "1a", 0, 0, 0], ["Hf", "2g", 0, 0, 0.3366], ["Hf", "2h", "1/3", "2/3", 0.1713], ["In", "1d", "1/3", "2/3", 0.5], ["N", "2i", "2/3", "1/3", 0.2538]], "relaxed_in": "r²SCAN", "starting_structure": "a calculated one from the Open Quantum Materials Database"}, "ground_state": {"method": "r²SCAN", "program": "our DFT code", "energy_above_hull_meV_per_atom": 53, "magnetic_order": "none"}, "notes_on_the_results": {"notes": ["Within 1.5 eV of the Fermi level the density of states, per eV and atom and averaged over about 0.1 eV, is highest (0.58) at +1.20 eV. Within 1.5 eV of the Fermi level it is lowest (0.28) at +0.70 eV."]}, "run_times": {"this_property": ["Our DFT code, r²SCAN single point with density of states (8 atoms, 507 k-points, 2,645-point k-mesh for the density of states): 83 s on 4 vCPUs (AMD EPYC)."]}}